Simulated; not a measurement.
{"formula": "EuGdSe2", "space_group": "R-3m", "property": "band gap", "method": {"name": "HSE06, without phonons or spin–orbit coupling", "program": "dft", "known_error": "In our tests HSE06 left no gap in two magnets that are measured to have one of about 1 eV or more."}, "notes": ["The calculation keeps the crystal's symmetry, so it could miss a gap that needs orbitals or charges to order, or atoms to pair.", "The remaining notes are on the crystal's structure and ground state.", "r²SCAN puts Eu's filled 4f levels too high, which narrows the gap of a compound of divalent Eu or closes it, and its volume can be 5% too small."], "caution": "The crystal's structure or ground state is in some doubt; see the notes after the results.", "values": {"band_gap_eV": 0.0}, "structure": {"cell": {"a": 4.159, "c": 20.696}, "sites": [["Eu", "3a", 0, 0, 0], ["Gd", "3b", 0, 0, 0.5], ["Se", "6c", 0, 0, 0.2467]], "relaxed_in": "r²SCAN+rVV10", "starting_structure": "a guess, made by putting other elements into another crystal's structure, and relaxing or resizing it with learned potentials"}, "ground_state": {"method": "r²SCAN+rVV10", "program": "dft", "energy_above_hull_meV_per_atom": 1, "band_gap_eV": 0.0, "magnetic_order": "ferrimagnetic", "kind_of_order_is_decided_in_this_method": false}, "notes_on_the_results": {"notes": ["Neither spin has a gap at the Fermi level in HSE06.", "The remaining notes are on the crystal's structure and ground state.", "The magnetic order is undecided, since the lowest states are too close to rank with confidence.", "r²SCAN+rVV10 can choose the wrong magnetic order in a metal."]}, "run_times": {"this_property": ["HSE06 single point with band energies, 2 runs (4 atoms, 196 k-points, bands at 10 k-points, spin-polarised): 45 to 62 s each on 16 vCPUs.", "PBEsol+U single point, 2 runs (4 atoms, 36 k-points, spin-polarised): 6 to 11 s each on 4 vCPUs (Intel Xeon).", "PBEsol+U search for the lowest filling of the orbitals (4 atoms, 36 k-points, spin-polarised, light settings): 7 s on 4 vCPUs (Intel Xeon).", "Together these used 30 vCPU-minutes."]}}